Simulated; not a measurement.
{"formula": "Ag2HgSnSe2S2", "space_group": "C2", "property": "shifts of the vibrations at Γ with pressure", "method": {"name": "harmonic modes at Γ, from force constants by displacements in r²SCAN+rVV10, in cells with 1% less and more volume, with the shape and atoms relaxed", "program": "The DFT code, with our own scripts for the modes and their slopes", "known_error": "In our tests on 14 insulators without moments, half of 62 measured slopes, all under 10 cm⁻¹ per GPa, were met within 0.4, and nine in ten within 1.1."}, "notes": ["A Grüneisen parameter is −d ln ν/d ln V, and a slope is that times the frequency over the bulk modulus, both at zero pressure and 0 K.", "Under 50 cm⁻¹ neither a Grüneisen parameter nor a slope counts as a value, since a small error in the forces can change them much.", "In our tests, two codes' Grüneisen parameters differed by up to 0.15 for lines above 170 cm⁻¹, and mostly by up to 0.4 for those from 90 to 150, and none under 90 was compared. For a line near 90 cm⁻¹ that pressure softens fast, they were −5.9 and −4.4.", "Polar modes are taken at their transverse frequencies.", "The cell's angles change too, so the axes' changes needn't add up to the volume's.", "The values leave out spin–orbit coupling.", "The remaining notes are on the crystal's structure and ground state.", "r²SCAN+rVV10 puts Cu's and Ag's filled d levels too high, so such a compound's gap is typically 0.6 to 1.1 eV too narrow, and can close."], "caution": "Some of these results are doubtful; see the notes after them.", "values": {"highest_mode_slope_cm-1_per_GPa": 10.5, "highest_mode_gruneisen_parameter": 1.3, "least_gruneisen_parameter_of_modes_from_50_cm-1": -0.7, "modes": [{"frequency_cm-1": 18, "symmetry": "B", "allowed_in": "Raman and infrared", "gruneisen_parameter": null, "slope_cm-1_per_GPa": null, "kinetic_energy_and_motion": "Hg 41%, Ag 40%"}, {"frequency_cm-1": 20, "symmetry": "A", "allowed_in": "Raman and infrared", "gruneisen_parameter": null, "slope_cm-1_per_GPa": null, "kinetic_energy_and_motion": "Ag 49%, Hg 35%"}, {"frequency_cm-1": 35, "symmetry": "A", "allowed_in": "Raman and infrared", "gruneisen_parameter": null, "slope_cm-1_per_GPa": null, "kinetic_energy_and_motion": "Ag 74%"}, {"frequency_cm-1": 39, "symmetry": "B", "allowed_in": "Raman and infrared", "gruneisen_parameter": null, "slope_cm-1_per_GPa": null, "kinetic_energy_and_motion": "Hg 56%, Sn 24%"}, {"frequency_cm-1": 53, "symmetry": "B", "allowed_in": "Raman and infrared", "gruneisen_parameter": -0.7, "slope_cm-1_per_GPa": -0.9, "kinetic_energy_and_motion": "Ag 69%, Sn 19%"}, {"frequency_cm-1": 55, "symmetry": "A", "allowed_in": "Raman and infrared", "gruneisen_parameter": -0.3, "slope_cm-1_per_GPa": -0.4, "kinetic_energy_and_motion": "Ag 68%, Sn 18%"}, {"frequency_cm-1": 96, "symmetry": "B", "allowed_in": "Raman and infrared", "gruneisen_parameter": 0.9, "slope_cm-1_per_GPa": 2.1, "kinetic_energy_and_motion": "Ag 46%, Sn 23%"}, {"frequency_cm-1": 98, "symmetry": "A", "allowed_in": "Raman and infrared", "gruneisen_parameter": -0.7, "slope_cm-1_per_GPa": -1.6, "kinetic_energy_and_motion": "Ag 39%, Hg 23%, Se 18%"}, {"frequency_cm-1": 116, "symmetry": "B", "allowed_in": "Raman and infrared", "gruneisen_parameter": 0.4, "slope_cm-1_per_GPa": 1.2, "kinetic_energy_and_motion": "Ag 48%, Sn 21%"}, {"frequency_cm-1": 146, "symmetry": "A", "allowed_in": "Raman and infrared", "gruneisen_parameter": 0.9, "slope_cm-1_per_GPa": 3.3, "kinetic_energy_and_motion": "Se 67%, Ag 19%"}, {"frequency_cm-1": 149, "symmetry": "B", "allowed_in": "Raman and infrared", "gruneisen_parameter": 1.5, "slope_cm-1_per_GPa": 5.3, "kinetic_energy_and_motion": "Se 75%, Ag 20%"}, {"frequency_cm-1": 162, "symmetry": "A", "allowed_in": "Raman and infrared", "gruneisen_parameter": 1.2, "slope_cm-1_per_GPa": 4.7, "kinetic_energy_and_motion": "Se 89%"}, {"frequency_cm-1": 165, "symmetry": "B", "allowed_in": "Raman and infrared", "gruneisen_parameter": 2.5, "slope_cm-1_per_GPa": 9.9, "kinetic_energy_and_motion": "Se 67%, Hg 18%"}, {"frequency_cm-1": 206, "symmetry": "A", "allowed_in": "Raman and infrared", "gruneisen_parameter": 0.87, "slope_cm-1_per_GPa": 4.3, "kinetic_energy_and_motion": "Se 73%, Sn 23%"}, {"frequency_cm-1": 213, "symmetry": "B", "allowed_in": "Raman and infrared", "gruneisen_parameter": 1.22, "slope_cm-1_per_GPa": 6.3, "kinetic_energy_and_motion": "S 71%; stretches Ag–S"}, {"frequency_cm-1": 225, "symmetry": "B", "allowed_in": "Raman and infrared", "gruneisen_parameter": 0.42, "slope_cm-1_per_GPa": 2.3, "kinetic_energy_and_motion": "Se 46%, Sn 33%, S 19%"}, {"frequency_cm-1": 238, "symmetry": "B", "allowed_in": "Raman and infrared", "gruneisen_parameter": 1.41, "slope_cm-1_per_GPa": 8.1, "kinetic_energy_and_motion": "S 89%; stretches Ag–S"}, {"frequency_cm-1": 245, "symmetry": "A", "allowed_in": "Raman and infrared", "gruneisen_parameter": 1.08, "slope_cm-1_per_GPa": 6.5, "kinetic_energy_and_motion": "S 87%; stretches Ag–S"}, {"frequency_cm-1": 250, "symmetry": "A", "allowed_in": "Raman and infrared", "gruneisen_parameter": 1.62, "slope_cm-1_per_GPa": 9.8, "kinetic_energy_and_motion": "S 88%; stretches Ag–S"}, {"frequency_cm-1": 319, "symmetry": "A", "allowed_in": "Raman and infrared", "gruneisen_parameter": 0.93, "slope_cm-1_per_GPa": 7.2, "kinetic_energy_and_motion": "S 90%; stretches Sn–S"}, {"frequency_cm-1": 334, "symmetry": "B", "allowed_in": "Raman and infrared", "gruneisen_parameter": 1.3, "slope_cm-1_per_GPa": 10.5, "kinetic_energy_and_motion": "S 78%, Sn 21%; stretches Sn–S"}], "bulk_modulus_GPa": 41, "percent_change_of_axes_for_1_percent_of_volume": {"a": 0.37, "b": 0.46, "c": 0.17}}, "structure": {"cell": {"a": 13.379, "b": 5.81, "c": 5.873, "beta": 115.6}, "sites": [["Ag", "4c", 0.2463, 0, 0.2898], ["Hg", "2a", 0, 0.5577, 0], ["Sn", "2b", 0, 0.0416, 0.5], ["Se", "4c", 0.1335, 0.7855, 0.8565], ["S", "4c", 0.1155, 0.2673, 0.3618]], "relaxed_in": "r²SCAN+rVV10", "starting_structure": "a calculated one from the Open Quantum Materials Database"}, "ground_state": {"method": "r²SCAN+rVV10", "program": "dft", "energy_above_hull_meV_per_atom": 29, "magnetic_order": "none"}, "notes_on_the_results": {"notes": ["The lowest frequency is too near zero to tell whether the crystal would distort, since for such a vibration a real one under 20 cm⁻¹ can't be told from an imaginary one.", "In its harmonic spectrum, by frozen waves, a mode at Γ or on the zone's boundary is too soft, beside the calculation's noise, to be sure of its frequency or that it's real."]}, "run_times": {"this_property": ["r²SCAN+rVV10 relaxation in a fixed cell, 9 runs (8 atoms, 200 k-points): from 9 s (1 step) to 51 s (5 steps) on 16 vCPUs, summing to 5.0 min.", "r²SCAN+rVV10 finite-difference Γ-point phonons with their ground state, 4 runs (8 atoms): from 8.1 min (200 k-points) to 26 min (720 k-points) on 16 vCPUs (Intel Xeon), summing to 64 min.", "Together these used 18 vCPU-hours."]}}